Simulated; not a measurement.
{"formula": "Fr2PtH6", "space_group": "Fm-3m", "property": "refractive index and optical absorption", "method": {"name": "r²SCAN by independent particles, moved to HSE06's gap, without excitons, local fields, phonons or spin–orbit coupling", "program": "dft", "known_error": "In our tests on 54 crystals with direct gaps over 1.2 eV, it missed the refractive index measured below the gap by 3% on average, while Abbe numbers were about a quarter too high, and absorption near the edge was often only half the measured."}, "notes": ["If p, d or f levels of Pt form a band edge, spin–orbit coupling mixes them, which can brighten a weak or forbidden transition, though not one that parity forbids.", "The onsets share the error of HSE06's gap. In our tests on nine compounds of Pd, Pt or Ir without moments, none an oxide, fluoride or chloride, HSE06 missed the measured gap by 0.3 eV on average, either way.", "The remaining notes are on the crystal's structure and ground state.", "Nearly all the compounds of Fr from which the hull is built are copies of like elements' compounds, so a missing competing phase is likelier than usual.", "The gap in r²SCAN is typically 20 to 30% too narrow, by our tests."], "values": {"refractive_index_at_long_wavelengths": 1.75, "electronic_permittivity": 3.05, "refractive_index_at_589_nm": 1.78, "abbe_number": 27, "onset_of_direct_absorption_at_1_per_μm_eV": 4.89, "onset_above_band_gap_eV": 0.01, "onset_of_direct_absorption_at_10_per_μm_eV": 5.34, "direct_absorption_at_589_nm_per_μm": 0, "efficiency_of_an_ideal_solar_cell_0.5_μm_thick_by_direct_absorption_percent": 0.0}, "structure": {"cell": {"a": 9.158}, "sites": [["Fr", "8c", 0.25, 0.25, 0.25], ["Pt", "4a", 0, 0, 0], ["H", "24e", 0.1793, 0, 0]], "relaxed_in": "r²SCAN", "starting_structure": "a guess, made by putting other elements into another crystal's structure, with its cell estimated from like compounds, by learned potentials and a fit to DFT's volumes"}, "ground_state": {"method": "r²SCAN", "program": "dft", "energy_above_hull_meV_per_atom": 0, "magnetic_order": "none"}, "notes_on_the_results": {"notes": ["Every transition is moved up by 0.63 eV, which makes the least direct gap 4.87 eV, as in HSE06. That is also its band gap.", "The transition across r²SCAN's least direct gap, at X, is weak: its Kane energy 2|p|²/m is 0.55 eV, as a mean over polarisations. That is summed over the 2 transitions within about 0.03 eV of the lowest. The first transition at that point whose mean Kane energy is 1 eV or more lies 0.75 eV higher.", "Up to 12 eV, the mean ε₂, smoothed by 0.1 eV, has 5 peaks, of which the lowest in energy and the most prominent are 7.5 at 6.4 eV, 2.5 at 9.5 eV, 2.9 at 10.5 eV and 3.1 at 11.7 eV."]}, "run_times": {"this_property": ["HSE06 single point with band energies, 2 runs (9 atoms, 3×3×3 k-mesh): 5 s (bands at 3 k-points) and 7 s (bands at 1 k-point) on 16 vCPUs.", "r²SCAN single point with independent-particle optics, 2 runs (9 atoms, 5×5×5 k-mesh): 7 s (1 k-point for the optics, 25 empty bands) and 35 s (42 empty bands, k·p interpolation between the k-points) on 4 vCPUs (AMD EPYC).", "Together these used 6.0 vCPU-minutes."]}}